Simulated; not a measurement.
{"formula": "KHoP4O12", "space_group": "C2/c", "property": "phonon spectrum", "method": {"name": "harmonic phonons by finite displacements in r²SCAN", "program": "Our DFT code for the forces and phonopy 4.13 for the interpolation, with our own scripts for the force constants and sums", "known_error": "In our tests of r²SCAN on insulators without moments, the highest optical frequency at Γ, without any longitudinal shift, was typically 1.3% from the measured one (91 crystals) and the entropy at 298 K 1.2% (62), with nine in ten within about 6 and 4%, but one soft polar mode was 30% too low."}, "notes": ["The force constants are from frozen waves at 6 distinct wavevectors, on a superlattice that is at least 14 Å across.", "The LO–TO splitting is from Born charges and ε∞ found by perturbation theory in our DFT code with r²SCAN.", "The sums over the modes are given whether or not the crystal survives to each temperature, and leave out anharmonicity and thermal expansion.", "The sums also lack the part of the 4f electrons that are held in the core.", "An instability between the calculated wavevectors could be missed, as could a weak one to a uniform strain.", "The Debye temperature is that of a Debye spectrum with the same mean frequency, and can lie far from the usual one, which rests on the sound waves.", "The dispersion's lines are in the reciprocal axes of the conventional cell, and run from Γ up to the wave that doubles the primitive cell. A point with * is interpolated, which is least sure for the lowest branches, and can make a real mode imaginary. At ζ = 0 the longitudinal modes have their shift for that direction. Only the lowest and the highest modes are listed, and … stands for the rest.", "Wavevectors q are in the reciprocal axes of the conventional cell. After ≡ comes the shortest equivalent one.", "Our tests of these vibrations against measurement had no crystal with a partly filled 4f shell in the core.", "The remaining notes are on the crystal's structure and ground state.", "Ho is calculated as trivalent, with its 4f electrons held in the core, so their moment and levels are left out. Its PAW file is pslibrary's, regenerated with an added f projector that was set by agreement with VASP.", "The gap in r²SCAN is usually too narrow, but the 4f levels that are left out, above all Pr's and Tb's, can really lie inside a wide gap, and make the real one narrower still."], "caution": "Some of these results are doubtful; see the notes after them.", "values": {"has_imaginary_modes": null, "highest_frequency_cm-1": 1359, "optical_frequencies_at_gamma_cm-1": [17, 41, 82, 89, 92, 97, 98, 110, 116, 118, 118, 135, 137, 140, 146, 156, 156, 159, 161, 163, 167, 169, 171, 183, 184, 188, 190, 200, 206, 227, 229, 236, 240, 246, 255, 260, 270, 313, 314, 314, 319, 322, 328, 343, 346, 350, 355, 361, 370, 390, 393, 402, 403, 461, 463, 466, 467, 473, 475, 476, 477, 493, 495, 497, 501, 532, 536, 544, 545, 576, 578, 578, 582, 677, 681, 689, 699, 727, 749, 795, 813, 912, 912, 988, 996, 1009, 1014, 1054, 1061, 1078, 1085, 1115, 1117, 1123, 1126, 1158, 1185, 1226, 1235, 1241, 1250, 1253, 1267, 1275, 1359], "frequencies_at_zone_boundary_cm-1": {"q = (0, 0, 1/2)": [25, 25, 53, 53, 61, 61, 80, 80, 103, 103, 119, 119, 120, 120, 125, 125, 145, 145, 155, 155, 156, 156, 167, 167, 178, 178, 185, 185, 193, 193, 211, 211, 223, 223, 243, 243, 254, 254, 266, 266, 313, 313, 317, 317, 326, 326, 344, 344, 355, 355, 366, 366, 391, 391, 402, 402, 462, 462, 465, 465, 476, 476, 477, 477, 494, 494, 499, 499, 534, 534, 545, 545, 577, 577, 580, 580, 679, 679, 695, 695, 743, 743, 805, 805, 912, 912, 992, 992, 1012, 1012, 1057, 1057, 1081, 1081, 1116, 1116, 1125, 1125, 1173, 1173, 1234, 1234, 1248, 1248, 1264, 1264, 1355, 1355], "q = (1/2, 1/2, 1/2)": [33, 39, 61, 65, 70, 81, 96, 97, 104, 106, 116, 120, 123, 124, 130, 130, 137, 145, 146, 149, 150, 164, 165, 170, 171, 172, 177, 181, 185, 186, 191, 203, 214, 219, 227, 236, 251, 251, 264, 273, 306, 310, 321, 324, 335, 337, 343, 349, 349, 352, 353, 370, 400, 402, 407, 411, 440, 455, 462, 464, 471, 476, 486, 488, 492, 498, 506, 533, 541, 545, 547, 549, 580, 582, 585, 588, 664, 670, 694, 707, 739, 740, 803, 808, 912, 913, 990, 1016, 1044, 1047, 1055, 1066, 1075, 1086, 1118, 1119, 1130, 1134, 1170, 1173, 1225, 1235, 1240, 1260, 1264, 1266, 1312, 1330], "q = (1, 0, 1/2) ≡ (0, 1, 1/2)": [37, 37, 62, 62, 79, 79, 94, 94, 111, 111, 116, 116, 125, 125, 130, 130, 142, 142, 150, 150, 159, 159, 160, 160, 168, 168, 180, 180, 191, 191, 202, 202, 215, 215, 238, 238, 250, 250, 265, 265, 307, 307, 320, 320, 322, 322, 332, 332, 367, 367, 370, 370, 386, 386, 399, 399, 455, 455, 468, 468, 470, 470, 489, 489, 505, 505, 524, 524, 542, 542, 554, 554, 579, 579, 584, 584, 666, 666, 708, 708, 736, 736, 800, 800, 913, 913, 1008, 1008, 1038, 1038, 1065, 1065, 1090, 1090, 1117, 1117, 1128, 1128, 1171, 1171, 1235, 1235, 1256, 1256, 1263, 1263, 1316, 1316], "q = (1, 0, 0) ≡ (0, 1, 0)": [37, 40, 71, 81, 82, 83, 84, 87, 98, 106, 106, 113, 126, 127, 128, 133, 135, 146, 148, 152, 152, 154, 158, 166, 169, 174, 175, 183, 188, 196, 202, 207, 212, 224, 230, 249, 254, 255, 257, 262, 309, 311, 316, 321, 323, 323, 326, 338, 358, 363, 373, 375, 385, 390, 398, 401, 455, 456, 467, 468, 471, 471, 489, 489, 503, 508, 520, 527, 539, 547, 548, 560, 578, 581, 582, 584, 662, 671, 699, 720, 724, 746, 789, 808, 912, 913, 1006, 1006, 1022, 1063, 1066, 1068, 1084, 1111, 1111, 1120, 1123, 1134, 1161, 1179, 1226, 1234, 1245, 1249, 1268, 1273, 1298, 1327], "q = (1/2, 1/2, 0)": [38, 40, 62, 68, 75, 85, 86, 92, 103, 106, 116, 119, 121, 127, 128, 129, 137, 139, 145, 150, 153, 162, 163, 167, 171, 174, 175, 180, 184, 193, 193, 203, 215, 218, 229, 237, 244, 261, 262, 272, 310, 312, 321, 326, 336, 340, 340, 345, 345, 353, 355, 372, 399, 401, 406, 411, 440, 455, 461, 464, 472, 476, 485, 489, 491, 498, 506, 532, 542, 545, 546, 548, 580, 581, 583, 590, 663, 674, 691, 710, 728, 748, 795, 814, 912, 913, 990, 1017, 1033, 1045, 1061, 1067, 1074, 1081, 1115, 1119, 1130, 1149, 1160, 1179, 1233, 1237, 1248, 1253, 1270, 1272, 1287, 1338]}, "dispersion_cm-1": {"(ζ, 0, 0)": {"ζ = 0": [0, 0, 0, 37, 41, 82, 89, 92, 97, 100, 110, 116, 118, 119, 135, 137, 140, "…", 1253, 1266, 1275, 1287, 1359], "ζ = 1/2*": [38, 43, 64, 67, 77, 78, 93, 95, 98, 111, 113, 118, 119, 127, 128, "…", 1251, 1270, 1274, 1287, 1338], "ζ = 1": [37, 40, 71, 81, 82, 83, 84, 87, 98, 106, 106, 113, 126, 127, 128, "…", 1249, 1268, 1273, 1298, 1327]}, "(0, ζ, 0)": {"ζ = 0": [0, 0, 0, 17, 41, 82, 89, 92, 97, 98, 110, 116, 118, 118, 137, 140, 141, "…", 1250, 1267, 1272, 1275, 1359], "ζ = 1/2*": [26, 37, 46, 51, 57, 88, 89, 100, 100, 104, 110, 112, 117, 123, 133, 137, "…", 1249, 1268, 1274, 1283, 1345], "ζ = 1": [37, 40, 71, 81, 82, 83, 84, 87, 98, 106, 106, 113, 126, 127, 128, "…", 1249, 1268, 1273, 1298, 1327]}, "(0, 0, ζ)": {"ζ = 0": [0, 0, 0, 21, 41, 82, 89, 92, 97, 98, 110, 116, 118, 119, 135, 137, 140, "…", 1250, 1253, 1275, 1352, 1359], "ζ = 1/4*": [18, 23, 30, 44, 46, 71, 81, 90, 97, 107, 110, 118, 121, 122, 126, "…", 1252, 1255, 1272, 1353, 1358], "ζ = 1/2": [25, 25, 53, 53, 61, 61, 80, 80, 103, 103, 119, 119, 120, 120, 125, 125, 145, 145, 155, 155, 156, 156, 167, 167, 178, 178, 185, 185, 193, 193, "…", 1173, 1173, 1234, 1234, 1248, 1248, 1264, 1264, 1355, 1355]}}, "density_of_states": {"bin_width_cm-1": 100, "percent_of_modes": [8, 21, 8, 13, 10, 10, 3, 4, 1, 3, 7, 6, 6, 1]}, "mean_frequency_cm-1": 510, "mean_frequency_by_element_cm-1": {"K": 103, "Ho": 133, "P": 643, "O": 531}, "debye_temperature_of_the_mean_frequency_K": 978, "widest_gap_cm-1": 98, "branch_groups": [{"branches": 40, "range_cm-1": [0, 273], "kinetic_energy_percent": {"O": 56, "K": 15, "Ho": 15, "P": 14}}, {"branches": 16, "range_cm-1": [304, 411], "kinetic_energy_percent": {"O": 87, "P": 13}}, {"branches": 16, "range_cm-1": [440, 560], "kinetic_energy_percent": {"O": 74, "P": 26}}, {"branches": 4, "range_cm-1": [574, 596], "kinetic_energy_percent": {"O": 74, "P": 26}}, {"branches": 2, "range_cm-1": [662, 681], "kinetic_energy_percent": {"O": 58, "P": 42}}, {"branches": 4, "range_cm-1": [689, 750], "kinetic_energy_percent": {"P": 54, "O": 46}}, {"branches": 2, "range_cm-1": [789, 814], "kinetic_energy_percent": {"P": 69, "O": 31}}, {"branches": 2, "range_cm-1": [912, 913], "kinetic_energy_percent": {"O": 88, "P": 12}}, {"branches": 12, "range_cm-1": [988, 1149], "kinetic_energy_percent": {"O": 80, "P": 20}}, {"branches": 2, "range_cm-1": [1158, 1185], "kinetic_energy_percent": {"O": 70, "P": 30}}, {"branches": 8, "range_cm-1": [1225, 1359], "kinetic_energy_percent": {"O": 55, "P": 45}}], "zero_point_energy_meV_per_atom": 94.8, "vibrational_free_energy_meV_per_atom": {"50 K": 95, "100 K": 93, "200 K": 84, "298 K": 69, "600 K": -7, "1000 K": -158}, "vibrational_entropy_J_per_K_mol_atoms": {"50 K": 1.6, "100 K": 4.9, "200 K": 11.6, "298 K": 17.3, "600 K": 30.5, "1000 K": 41.9}, "isochoric_heat_capacity_J_per_K_mol_atoms": {"50 K": 3.0, "100 K": 7.0, "200 K": 12.5, "298 K": 16.0, "600 K": 21.2, "1000 K": 23.4}, "isochoric_specific_heat_at_298_K_J_per_g_K": 0.554, "mean_on_site_force_constant_N_per_m": {"K": 32, "Ho": 223, "P": 1039, "O": 392}, "rms_displacement_along_one_axis_at_298_K_Å": null, "rms_displacement_along_one_axis_at_0_K_Å": null, "rms_displacement_by_axis_at_298_K_Å": null}, "structure": {"cell": {"a": 7.796, "b": 12.299, "c": 10.398, "beta": 111.1}, "sites": [["K", "4e", 0, 0.1837, 0.25], ["Ho", "4e", 0, 0.8809, 0.25], ["P", "8f", 0.0427, 0.3282, 0.9972], ["P", "8f", 0.2198, 0.4766, 0.4395], ["O", "8f", 0.0561, 0.2414, 0.6018], ["O", "8f", 0.0676, 0.429, 0.91], ["O", "8f", 0.0995, 0.3702, 0.4334], ["O", "8f", 0.1444, 0.01, 0.4176], ["O", "8f", 0.2135, 0.3003, 0.1149], ["O", "8f", 0.2195, 0.0289, 0.6796]], "relaxed_in": "r²SCAN", "starting_structure": "a calculated one from the Materials Project"}, "ground_state": {"method": "r²SCAN", "program": "our DFT code", "energy_above_hull_meV_per_atom": 0, "magnetic_order_without_4f_moments": "none"}, "notes_on_the_results": {"notes": ["The optical frequencies at Γ are without the shift of the longitudinal modes, which takes none above the highest.", "The zone's boundary is listed only where a wave doubles the cell. The softest mode there has 68% of its kinetic energy on K and 17% on O. K moves furthest.", "A mode at Γ or on the zone's boundary is too soft, beside the calculation's noise, to be sure of its frequency or that it's real, so the displacements are unsettled and may be far off, and the sums at 50 to 200 K are less sure than the rest."]}, "run_times": {"this_property": ["Our DFT code, r²SCAN single point (36 atoms, 24 k-points): 21 s on 4 vCPUs (Intel Xeon).", "Our DFT code, r²SCAN single point, 246 runs: from 6 s (36 atoms, 24 k-points) to 63 s (72 atoms, 12 k-points) on 16 vCPUs, summing to 98 min.", "Our DFT code, r²SCAN DFPT permittivity and Born charges with their ground state (36 atoms, 24 k-points): 1.7 min on 16 vCPUs (AMD EPYC).", "phonopy, phonon spectrum and thermal properties from given force constants (36 atoms): 10 s on 4 vCPUs (AMD EPYC).", "phonopy, phonon density of states from given force constants (36 atoms): 4 s on 4 vCPUs (AMD EPYC).", "phonopy, phonon dispersion from given force constants (36 atoms): 2 s on 4 vCPUs (AMD EPYC).", "Together these used 27 vCPU-hours."]}}